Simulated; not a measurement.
{"formula": "NaSr4Sb3O12", "space_group": "P2_1/c", "property": "refractive index and optical absorption", "method": {"name": "r²SCAN by independent particles, moved to HSE06's gap, without excitons, local fields, phonons or spin–orbit coupling", "program": "dft", "known_error": "In our tests on 54 crystals with direct gaps over 1.2 eV, it missed the refractive index measured below the gap by 3% on average, while Abbe numbers were about a quarter too high, and absorption near the edge was often only half the measured."}, "notes": ["If p, d or f levels of Sb form a band edge, spin–orbit coupling mixes them, which can brighten a weak or forbidden transition, though not one that parity forbids.", "The remaining notes are on the crystal's structure and ground state.", "The gap in r²SCAN is typically 20 to 30% too narrow, by our tests."], "values": {"refractive_index_at_long_wavelengths": 1.88, "electronic_permittivity": 3.55, "refractive_index_at_589_nm": 1.92, "birefringence_at_long_wavelengths": 0.008, "birefringence_at_589_nm": 0.009, "abbe_number": 37, "onset_of_direct_absorption_at_1_per_μm_eV": 4.52, "onset_above_band_gap_eV": 0.44, "onset_of_direct_absorption_at_10_per_μm_eV": 5.02, "direct_absorption_at_589_nm_per_μm": 0, "efficiency_of_an_ideal_solar_cell_0.5_μm_thick_by_direct_absorption_percent": 0.0}, "structure": {"cell": {"a": 8.119, "b": 8.103, "c": 11.453, "beta": 134.83}, "sites": [["Na", "2a", 0, 0, 0], ["Sr", "4e", 0.0268, 0.246, 0.2617], ["Sr", "4e", 0.4618, 0.7454, 0.7262], ["Sb", "2b", 0.5, 0, 0], ["Sb", "2c", 0, 0, 0.5], ["Sb", "2d", 0.5, 0, 0.5], ["O", "4e", 0.015, 0.7282, 0.0391], ["O", "4e", 0.2144, 0.5352, 0.9643], ["O", "4e", 0.2393, 0.5353, 0.4667], ["O", "4e", 0.2844, 0.0373, 0.7498], ["O", "4e", 0.3039, 0.0339, 0.2721], ["O", "4e", 0.4863, 0.2499, 0.0288]], "relaxed_in": "r²SCAN", "starting_structure": "a calculated one from the Materials Project"}, "ground_state": {"method": "r²SCAN", "program": "dft", "energy_above_hull_meV_per_atom": 15, "magnetic_order": "none"}, "notes_on_the_results": {"notes": ["Every transition is moved up by 1.02 eV, which makes the least direct gap 4.08 eV, as in HSE06. That is also its band gap. The calculated cell is nearly 2 copies of a smaller one, whose bands it folds together, so the least direct gap here may be an indirect gap of that smaller cell.", "The transition across r²SCAN's least direct gap, at Γ in this cell's folded zone, is forbidden or nearly so: its Kane energy 2|p|²/m is under 0.01 eV. The first transition at that point whose mean Kane energy is 1 eV or more lies 0.46 eV higher.", "Direct absorption that is under 1 per μm, but can still matter in a thick piece, begins at the least direct gap of 4.08 eV.", "The polarisations' onsets lie close together: their spread, from where one reaches 1 per μm to where all do, is 0.02 eV.", "Up to 11 eV, the mean ε₂, smoothed by 0.1 eV, has peaks of 1.8 at 6.2 eV and 6.0 at 9.7 eV.", "The onsets share the error of HSE06's gap. In our tests on crystals other than halides to which it gave 4 to 6 eV, HSE06 missed 14 measured band gaps by 0.4 eV on average, nearly always too narrow, and 28 edges of absorption by as much, either way."]}, "run_times": {"this_property": ["HSE06 single point with band energies (40 atoms, 12 k-points, bands at 6 k-points): 46 s on 16 vCPUs (AMD EPYC).", "r²SCAN single point with independent-particle optics (40 atoms, 36 k-points, 18-point k-mesh for the optics, 322 bands, k·p interpolation between the k-points): 69 s on 16 vCPUs (AMD EPYC).", "r²SCAN single point with independent-particle optics (40 atoms, 36 k-points, 1 k-point for the optics, 102 empty bands): 24 s on 16 vCPUs (AMD EPYC).", "Together these used 37 vCPU-minutes."]}}